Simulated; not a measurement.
{"formula": "WTe1.267Se0.733", "space_group": "P6_3/mmc", "property": "random alloy", "of": {"alloy": "W(Te1-xSex)2", "x": 0.367}, "method": {"name": "r²SCAN+rVV10 on a special quasirandom cell of 90 atoms, at 0 K and without the entropy of mixing; the gap is HSE06's without spin–orbit coupling, self-consistent on one k-point, plus what a dense mesh adds in the end members, and with degenerate band edges averaged", "program": "The DFT code, and icet 4.0 for the arrangement", "known_error": "In our tests on 150 semiconductors to which it gave 1 to 4 eV, HSE06 missed the measured gap by 0.3 eV on average, and was up to about 1 eV too narrow in ionic ones; in 15 alloys, mostly of tetrahedral semiconductors, its bowing was 0.2 eV off on average."}, "notes": ["The gap with spin–orbit coupling is HSE06's, less the 0.19 eV that the coupling takes from the end members' gaps in r²SCAN+rVV10, in proportion.", "The distances are means over each shared site's 3 nearest atoms.", "The formation energy is relative to bcc W, trigonal Te and trigonal Se.", "Coordinates of k are in the reciprocal axes of the conventional cell."], "structure": {"cell": {"a": 3.446, "c": 14.019}, "sites": [["W", "2c", "1/3", "2/3", 0.25], [{"Te": 0.633, "Se": 0.367}, "4f", "1/3", "2/3", 0.625]], "relaxed_in": "r²SCAN+rVV10", "starting_structure": "one between the relaxed WTe2 and WSe2, both begun in the structure of WTe2, which is a calculated one from the Materials Project"}, "values": {"band_gap_eV": 1.37, "band_gap_with_spin_orbit_eV": 1.18, "gap_type": "indirect", "valence_top_at": "K", "conduction_bottom_at": "near k = (0.2, 0.19, 0)", "least_direct_gap_eV": 1.64, "bowing_at_this_x_eV": 0.24, "end_members_gaps_in_this_structure_eV": {"WTe2": 1.24, "WSe2": 1.53}, "mixing_energy_meV_per_atom": 17.4, "interaction_parameter_eV_per_shared_site": 0.112, "formation_energy_eV_per_atom": -0.261, "density_g_per_cm3": 9.29, "volume_Å3_per_atom": 24.03, "volume_above_vegards_law_percent": 1.1, "mean_nearest_neighbour_distances_Å": {"W–Te": 2.72, "W–Se": 2.54}}, "ground_state": {"method": "r²SCAN+rVV10", "program": "dft", "energy_above_hull_meV_per_atom": 37}, "notes_on_the_results": {"notes": ["The bowing is of the gap from K to near k = (0.2, 0.19, 0), which is 1.24 eV in WTe2 and 1.73 in WSe2.", "Among measured and predicted phases the hull is of WTe2 (Pmn2_1) and WSe2 (P6_3/mmc), and lies 20 meV per atom below the end members in this structure, from which the mixing energy is taken.", "The structure is the supercell's average, in WTe2's symmetry, and the atoms lie up to 0.24 Å from its sites. A learned potential took the relaxation's first steps, and DFT finished it."]}, "run_times": {"this_property": ["r²SCAN+rVV10 single point, 2 runs (6 atoms): 9 s (72 k-points) and 11 s (98 k-points, spin-polarised) on 4 vCPUs (AMD EPYC).", "r²SCAN+rVV10 relaxation, 2 runs (6 atoms): 14 s (363 k-points, 4 steps) and 15 s (98 k-points, 7 steps) on 4 vCPUs (AMD EPYC).", "r²SCAN+rVV10 single point with band energies, 3 runs (6 atoms, 98 k-points): from 8 s (bands at 14 k-points) to 13 s (bands at 53 k-points) on 4 vCPUs (AMD EPYC), summing to 31 s.", "r²SCAN+rVV10+SOC single point with band energies (6 atoms, 72 k-points, bands at 9 k-points): 20 s on 4 vCPUs (AMD EPYC).", "r²SCAN+rVV10+SOC single point with band energies (6 atoms, 72 k-points, with a search for the band edges over many further k-points): 5 s on 16 vCPUs (AMD EPYC).", "The learned potential PET-MAD, first guess at the structure, which DFT may not use (6 atoms): 9 s on 4 vCPUs (AMD EPYC).", "r²SCAN+rVV10 single point, 3 runs (6 atoms): from 10 s (98 k-points, spin-polarised) to 12 s (120 k-points) on 4 vCPUs (Intel Xeon), summing to 33 s.", "r²SCAN+rVV10 relaxation, 3 runs (6 atoms): from 8 s (98 k-points, 2 steps) to 15 s (98 k-points, 7 steps) on 4 vCPUs (Intel Xeon), summing to 34 s.", "r²SCAN+rVV10 relaxation (90 atoms, 2×2×2 k-mesh, 7 steps): 5.2 min on 16 vCPUs (Intel Xeon).", "r²SCAN+rVV10 single point with band energies, 4 runs (6 atoms): from 6 s (15 k-points, bands at 3 k-points) to 10 s (98 k-points, bands at 70 k-points) on 4 vCPUs (Intel Xeon), summing to 29 s.", "r²SCAN+rVV10 single point with band energies (90 atoms, 1 k-point, bands at 8 k-points): 2.2 min on 16 vCPUs (Intel Xeon).", "The learned potential PET-MAD, relaxations of the shaken end members, with the choice of their supercell (90 atoms): 34 s on 4 vCPUs (AMD EPYC).", "HSE06 single point with band energies, 4 runs (6 atoms, bands at 3 k-points): from 21 s to 29 s (both of those: 15 k-points) on 16 vCPUs (Intel Xeon), summing to 1.8 min.", "icet and the learned potential PET-MAD, search for a special quasirandom structure, and its relaxation to start DFT from (90 atoms): 46 s on 4 vCPUs (Intel Xeon).", "r²SCAN+rVV10+SOC single point with band energies, 2 runs (6 atoms, 15 k-points, bands at 3 k-points): 13 to 14 s each on 4 vCPUs (Intel Xeon).", "HSE06 single point with unfolded bands (90 atoms, 1 k-point, bands at 3 k-points): 46 min on 32 vCPUs (Intel Xeon).", "Together these used 27 vCPU-hours.", "Of these, the runs added for a random alloy's supercell (methods run: r²SCAN+rVV10, a learned potential, HSE06, r²SCAN+rVV10+SOC) used 27 vCPU-hours.", "A calculation may also rest on runs that weren't added for it.", "Its runs, timed or not, include those on its pure end members."]}}